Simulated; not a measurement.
{"formula": "Sr3IO7", "space_group": "Cm", "property": "magnetic ground state among collinear orders", "method": {"name": "r²SCAN", "program": "dft", "known_error": "On insulators without a U in our tests, it told rightly whether a magnet has a net moment or is an antiferromagnet in 124 of 135, missed measured ordered moments by 0.4 μB on average, and gave an order to 9 of 22 that really have none. Its competing phases and elements may have used any of our builds. Put on one zero, their energies agreed within 0.13 meV per atom in nine of ten, but about one magnetic run in fifty ended in another state."}, "notes": ["The moments are spins alone, and a site's is that within a sphere whose radius is about 0.4 of its atom's shortest bond.", "A label such as O3 counts that element's sites, in the structure's order.", "The values with spin–orbit coupling rest on a further run, with no atom moved and the spins started along c. All the others leave it out.", "Where the moments lie on non-metals, the gap in r²SCAN can be far narrower than a hybrid functional's."], "caution": "Some of these results are doubtful; see the notes after them.", "values": {"magnetic_order": "antiferromagnetic", "kind_of_order_is_decided_in_this_method": true, "net_moment_μB_per_formula_unit": 0.0, "site_moments_μB": {"O3": [0.82, -0.82], "O4": [0.04, -0.04]}, "with_spin_orbit": {"sizes_of_spin_moments_μB": {"O": {"from": 0.0, "to": 0.82}}}, "without_it_on_the_same_k_points": {"sizes_of_spin_moments_μB": {"O": {"from": 0.0, "to": 0.82}}}, "list_of_orders": [{"order": "the ground state's order (spins opposed in all of the O3–O3 pairs at 5.69 Å and all at 6.24 Å)", "energy_meV_per_magnetic_atom": -0.8}, {"order": "spins opposed in none of the O3–O3 pairs at 5.69 Å and all at 6.24 Å", "energy_meV_per_magnetic_atom": -0.8}, {"order": "spins opposed in half of the O3–O3 pairs at 5.69 Å and none at 6.24 Å", "energy_meV_per_magnetic_atom": -0.7}, {"order": "parallel spins", "energy_meV_per_magnetic_atom": 0}]}, "structure": {"cell": {"a": 8.128, "b": 7.952, "c": 6.237, "beta": 122.29}, "sites": [["Sr", "2a", 0, 0, 0], ["Sr", "4b", 0.0024, 0.28, 0.5056], ["I", "2a", 0.4965, 0, 0.0001], ["O", "2a", 0.3445, 0, 0.1488], ["O", "2a", 0.6559, 0, 0.8605], ["O", "2a", 0.9765, 0, 0.6004], ["O", "4b", 0.1462, 0.3244, 0.2288], ["O", "4b", 0.3455, 0.17, 0.7652]], "relaxed_in": "r²SCAN", "starting_structure": "a calculated one from the Alexandria database"}, "ground_state": {"method": "r²SCAN", "program": "dft", "energy_above_hull_meV_per_atom": 160}, "notes_on_the_results": {"notes": ["By their coarse meshes of k-points, the list's energies can be several meV off.", "The lowest orders that were compared lie within 1 meV per magnetic atom of each other, so in this method the crystal would order only below about 10 K, if at all, unless other pairs of spins couple more strongly.", "Spins are opposed in all of the O3–O3 pairs at 5.69 Å and in all at 6.24 Å.", "This is the lowest state found from seven collinear starts. The list's distances and energies, per magnetic atom, are from rougher runs with fewer k-points, on the structure relaxed from parallel spins. With the full k-points, and relaxed only where that promised a gain, this state lies 0.8 meV per magnetic atom below parallel spins. Relaxing this order promised next to no gain, so its structure is the one to which the parallel start relaxed. The list leaves out further states, from +0.1 up. The atoms that count as magnetic here are 1/7 of the O."]}}